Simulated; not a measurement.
{"formula": "Ba4PtO6", "space_group": "R-3c", "property": "surface energy and band edges", "of": {"face": "(1 0 -1 1)", "termination": "half a plane of Pt, with O at 0.44 Å beneath it as cut"}, "method": {"name": "r²SCAN on a slab", "program": "dft"}, "notes": ["The cut leaves half of one plane on each side, and a face that ends in a whole plane can have very different values.", "The cut breaks 18.9 Ba–O (2.62 to 2.87 Å) and 5.7 Pt–O (2.09 Å) bonds per nm², for the two new faces together.", "The slab is bare and stoichiometric. A learned potential (PET-OMat) chose its cut and starting positions, from which r²SCAN relaxed it.", "The values leave out spin–orbit coupling.", "The remaining notes are on the crystal's structure and ground state.", "In our tests on compounds of Rh, Ir, Pd, Pt or Au with oxygen or a halogen, the gap in r²SCAN was typically 30 to 50% narrower than HSE06's, which may itself be too wide."], "caution": "Some of these results are doubtful; see the notes after them.", "structure": {"cell": {"a": 10.244, "c": 12.706}, "sites": [["Ba", "6a", 0, 0, 0.25], ["Ba", "18e", 0.3689, 0, 0.25], ["Pt", "6b", 0, 0, 0], ["O", "36f", 0.0217, 0.1769, 0.4057]], "relaxed_in": "r²SCAN", "starting_structure": "a measured one from the Crystallography Open Database", "slab": {"atoms": 88, "thickness_A": 14.5, "surface_cell": {"a": 7.27, "b": 14.55, "gamma": 89.5}}}, "values": {"surface_energy_J_per_m2": null, "ionisation_energy_eV": null, "electron_affinity_eV": null}, "ground_state": {"method": "r²SCAN", "program": "dft", "energy_above_hull_meV_per_atom": 0, "magnetic_order": "none"}, "notes_on_the_results": {"notes": ["More than 3.5 Å below the face, neighbouring atoms move 0.6 Å against each other as the slab relaxes, so it may no longer be a piece of this crystal. So its figures are unreliable, and none is given as a value."], "on_the_method": {"known_error": "None applies, since it gives no value."}}, "run_times": {"this_property": ["The learned potential PET-OMat, first guess at the structure, which DFT may not use (22 atoms): 7 s on 4 vCPUs (Intel Xeon).", "The learned potential PET-OMat, screening and relaxations of candidate slabs, 3 runs (at most 128 atoms): from 2.1 min (1 face) to 8.4 min (12 faces) on 16 vCPUs (AMD EPYC), summing to 13 min.", "r²SCAN relaxation in a fixed cell (44 atoms, 6 k-points, cell with vacuum, 4 steps): 14 s on 16 vCPUs (AMD EPYC).", "r²SCAN single point (44 atoms, 6 k-points, cell with vacuum): 10 s on 16 vCPUs (AMD EPYC).", "r²SCAN single point, 2 runs (22 atoms): 10 s (30 k-points) and 27 s (84 k-points) on 4 vCPUs (AMD EPYC).", "r²SCAN relaxation in a fixed cell, 8 runs (cell with vacuum): from 16 s (66 atoms, 6 k-points, 6 steps) to 2.9 min (88 atoms, 6 k-points, 13 steps) on 16 vCPUs, summing to 11 min.", "r²SCAN single point, 14 runs: from 14 s (44 atoms, 9 k-points, cell with vacuum) to 2.9 min (66 atoms, 12 k-points, cell with vacuum) on 16 vCPUs, summing to 13 min.", "r²SCAN single point, 4 runs: from 15 s (22 atoms, 80 k-points) to 30 s (22 atoms, 30 k-points) on 4 vCPUs, summing to 89 s.", "r²SCAN single point with band energies, 4 runs (66 atoms, cell with vacuum): from 66 s (6 k-points, bands at 17 k-points) to 2.8 min (16 k-points, bands at 20 k-points) on 16 vCPUs (Intel Xeon), summing to 7.4 min.", "r²SCAN single point with band energies, 2 runs (22 atoms, bands at 1 k-point): 16 s (3×3×3 k-mesh) and 20 s (32 k-points) on 4 vCPUs (Intel Xeon).", "HSE06 single point with band energies (22 atoms, 32 k-points, bands at 2 k-points): 28 s on 16 vCPUs (AMD EPYC).", "HSE06 single point, 4 runs (44 atoms, cell with vacuum): from 1.8 min (4 k-points) to 3.6 min (6 k-points) on 16 vCPUs (Intel Xeon), summing to 10 min.", "Together these used 15 vCPU-hours.", "These runs were for 5 cuts of its faces together."]}}